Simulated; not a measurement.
{"property": "capture of carriers at a defect's level", "host": "4H-SiC", "formula": "SiC", "space_group": "P6_3mc", "defect": "Mg on a site of Si next to a vacancy of C", "symbol": "Mg_Si–v_C", "level": "(0/-1)", "lies_on": "the hexagonal site of C and the quasi-cubic site of Si", "series": ["Capture at the levels of Mg_Si–v_C in 4H-SiC", "Capture at the (0/-1) level of Mg_Si in 4H-SiC, alone and with a neighbouring defect", "Capture at the (0/-1) level of v_C in 4H-SiC, alone and with a neighbouring defect"], "method": "Every value is calculated by DFT, and not measured, in our plane-wave PAW DFT code. Each is under its method's name: the screened hybrid HSE06; DD-r²SCAN, which is r²SCAN with a share of 1/ε∞ = 0.151 of unscreened exact exchange; the middle-range hybrid HISS; or plain r²SCAN, whose gap is too narrow. The cell has 160 sites, on r²SCAN's lattice, with a shifted 2×2×2 k-mesh and smooth cutoffs centred on 390 eV (HSE06, DD-r²SCAN, HISS and r²SCAN). Each charge's start came from a search of many sites, shapes and spins in r²SCAN and HSE06, on an earlier build. HSE06 relaxed those starts. To find two states that a downhill path joins, one charge's structure is then given the other charge and relaxed. Each method relaxed both states at those spins, and followed each along the line through the minima, with closed shells kept unpolarised. Lower electronic states were searched for at both minima's structures, and not at the other points. The points take a looser SCF tolerance than the default, which moved a test's energy by under 0.2 meV. Where the carrier leaves its orbital on the defect, the difference of the two curves is extended as a straight line. Levels have Kumagai and Oba's correction (Phys. Rev. B 89, 195205), and count from that method's own band edges. The ions beyond the cell are added, as a second vibration that a point charge displaces, to the relaxation energies, Huang–Rhys factors, light, barriers and cross-sections. Cross-sections follow Alkauskas, Yan and Van de Walle (Phys. Rev. B 90, 075202), on each method's anharmonic curves. All take HSE06's electron–phonon coupling with the bands within 26 meV of the edge, uncorrected for the cell's charge, and a point charge's Sommerfeld factor at HSE06's harmonic mean mass. That analysis is by our own code. There is no spin–orbit coupling, dispersion term, vibrational entropy or narrowing of the gap by vibrations.", "lab_check": {"result": "This kind missed most of the marks that were set before it was compared with measurements. Only its levels passed. The figures are HSE06's, mostly for Si, Ge and GaN, and no gate oxide or silicon nitride was checked.", "levels": "Passed in HSE06 and DD-r²SCAN, and missed in the other two. 55 of 57 were found, and missed by 0.13 eV on average (10% of the gap), and by up to 0.67. DD-r²SCAN's missed by 0.13, HISS's by 0.18 and r²SCAN's by 0.28. Differences within a host missed by 0.14 eV, which is 90% of their mean size, though those over 0.2 eV had the right sign in 93% of pairs. The only three in oxides (Ga₂O₃ and ZnO) were all about 0.4 eV too shallow (34 to 71% of their depth). HSE06's gaps of GaN and AlN are 8% too narrow, and the other hybrids' 5 to 16% too wide. Oxides' gaps may be further off.", "relaxation_energies": "Missed. 20 were too large by 0.17 eV on average (53% of the measured mean), as an offset and not a factor, and the other hybrids' were larger still. In GaN about 0.07 eV of that comes from how the measured ones are defined. Changes within a host were good to 28%, and those over 0.1 eV had the right sign in 96% of pairs. Ten phonon energies were 37% too low, largely as they leave out the ions beyond the cell.", "light": "Missed. All 16 energies were too low, by 0.45 eV on average (17%; DD-r²SCAN's missed by 12% and HISS's by 11%) and by up to 1.3 in ZnO, though changes over 0.2 eV within a host all had the right sign. Ten widths in GaN were within 11% on average, but their order was unreliable.", "cross_sections": "Missed badly. 30 of 44 got a value. The 16 that release under three times their relaxation energy were off by a median factor of 10, and by up to 10⁵. The other 14 were off by a median factor of about 6,000, and by up to 10¹⁰ or more, nearly all too low, as were all 7 at attractive centres.", "barriers": "Missed. The cross-sections' own had a value for only 11, which missed by 0.02 eV on average, or as much as their size. Of the 16 classical barriers on the curves, 8 were under 0.1 eV, and the rest were 0.12 to 2.3 eV. So a high barrier or a small cross-section here doesn't show that the real capture is slow."}, "known_error": "A random sample, of 69 levels of 25 defects, was repeated in HSE06 in a cell about twice as large, at one k-point. In gaps over 2 eV the levels moved by 0.3% of the gap on average, the relaxation energies by 1.5% of their mean and the barriers by 5% of theirs. In narrower gaps those were 1.3%, 7% and 27%, the last mostly in a few cases. Cross-sections typically moved under twofold, but at worst by over 10⁵ (in Ge). By the later, fuller set of those repeats, about one in nine distances between the minima, and one in seven Huang–Rhys factors, moved by 10% or more. Searching 26 crossings in all coordinates changed their barriers by about 20% of their mean, and lowered 5 by over 0.1 eV. In a small cell, VASP's HSE06 repeated 172 sums of the two relaxation energies to 0.3% of their mean in the wider gaps, and to 0.5% in the narrower. In one more it ended in another electronic state, and was 55% higher. A barrier that rests on an extended curve is rough. Searching 61 defects again, with three times the random moves, found a lower state at 7 of their 183 stable charges (4%).", "definitions": "Q is the mass-weighted distance along the straight line from the higher charge's minimum (x = 0) to the lower's (x = 1). A charge's relaxation energy is its energy at the other's structure above its own minimum. Its phonon energy is from the cell's curvature along Q about that minimum, and its Huang–Rhys factor counts the phonons in its relaxation. A barrier on the curves is the least classical energy at which the two states meet, with the carrier at its band's edge. Tunnelling or a crossing off the line can make a real activation energy far lower, and a repulsive centre's field adds to it. Marcus's is (released − λ)²/4λ, for the mean relaxation energy λ, where the two are within twofold. A capture is inverted if it releases more than the final charge's relaxation energy. Light's energies are vertical ones, between the level and that band's edge. They're given where they lie in the gap and both charges keep the carrier on the defect, and don't show that it glows. A width is at half height, for a Gaussian. It takes one vibration along the line for all those in the cell, and so is narrower than they would give wherever soft and stiff ones both take part. A cross-section is for direct capture by many phonons alone, into one final structure, and is the coefficient over √(3kT/m), with the density-of-states mass. It leaves out capture through excited or hydrogen-like states, other vibrations, Auger capture and light, so a real one can be far larger. The carrier is taken to be in its band, though many oxides trap holes by themselves. A host's atom between the sites, with an empty site beside it, has sometimes just swung aside by about 1 Å, with its bonds whole. A small v is a vacancy.", "band_gap_eV": {"HSE06": 3.14, "DD-r²SCAN": 3.5, "HISS": 3.68, "r²SCAN": 2.61}, "level_above_valence_band_eV": {"HSE06": 2.26, "DD-r²SCAN": 2.35, "HISS": 2.58, "r²SCAN": 1.83}, "distance_between_the_minima_u½Å": {"HSE06": 1.39, "DD-r²SCAN": 1.38, "HISS": 1.45, "r²SCAN": 1.32}, "longest_move_of_an_atom_Å": {"HSE06": 0.14, "DD-r²SCAN": 0.14, "HISS": 0.15, "r²SCAN": 0.13}, "part_of_each_relaxation_energy_from_ions_beyond_the_cell_eV": 0.09, "states": [{"charge": 0, "net_spin_μB": 0, "structure_in_HSE06": "One Mg lies on a 4-fold site of Si, with 3 C at 2.08 to 2.09 Å. A 4-fold site of C is empty, 1.80 Å from the Mg.", "relaxation_energy_eV": {"HSE06": 0.48, "DD-r²SCAN": 0.49, "HISS": 0.54, "r²SCAN": 0.44}, "phonon_energy_meV": {"HSE06": 41, "DD-r²SCAN": 43, "HISS": 43, "r²SCAN": 42}, "Huang_Rhys_factor": {"HSE06": 10.0, "DD-r²SCAN": 10.0, "HISS": 11.0, "r²SCAN": 9.2}}, {"charge": -1, "net_spin_μB": 1, "structure_in_HSE06": "One Mg lies on a 4-fold site of Si, with 3 C at 2.09 to 2.12 Å. A 4-fold site of C is empty, 1.73 Å from the Mg.", "relaxation_energy_eV": {"HSE06": 0.43, "DD-r²SCAN": 0.45, "HISS": 0.49, "r²SCAN": 0.4}, "phonon_energy_meV": {"HSE06": 40, "DD-r²SCAN": 41, "HISS": 41, "r²SCAN": 40}, "Huang_Rhys_factor": {"HSE06": 9.3, "DD-r²SCAN": 9.5, "HISS": 10.0, "r²SCAN": 8.6}}], "electron_capture": {"reaction": "Mg_Si–v_C(0) + e⁻ → Mg_Si–v_C(-1)", "centre": "neutral", "energy_released_eV": {"HSE06": 0.88, "DD-r²SCAN": 1.16, "HISS": 1.1, "r²SCAN": 0.77}, "barrier_rests_on_an_extended_curve_in": "DD-r²SCAN, HISS and r²SCAN", "Marcus's_barrier_eV": {"HSE06": 0.1, "DD-r²SCAN": 0.25, "HISS": 0.17, "r²SCAN": 0.07}, "emitted_light_eV": {"HSE06": 0.45, "DD-r²SCAN": 0.71, "HISS": 0.61, "r²SCAN": 0.37}, "its_width_at_0_K_eV": {"HSE06": 0.35, "DD-r²SCAN": 0.36, "HISS": 0.37}, "absorbed_light_that_frees_the_carrier_eV": {"HSE06": 1.36, "DD-r²SCAN": 1.65, "HISS": 1.64, "r²SCAN": 1.21}, "direct_multiphonon_cross_section_at_300_K_cm²": {"HSE06": 1.7e-15, "DD-r²SCAN": 1e-16, "HISS": 4.3e-16, "r²SCAN": 3.9e-15}, "its_range_among_the_hybrids_in_decades": 1.2, "in_HSE06": {"coupling_eV_per_u½Å": 0.081, "coupling_taken_at": "Mg_Si–v_C(-1)", "Sommerfeld_factor_at_300_K": 1.0, "coefficient_at_300_K_cm³_per_s": 3.3e-08, "cross_section_cm²": {"150 K": 1.7e-15, "450 K": 2e-15}, "its_activation_energy_near_300_K_eV": 0.01}}, "hole_capture": {"reaction": "Mg_Si–v_C(-1) + h⁺ → Mg_Si–v_C(0)", "centre": "attractive", "energy_released_eV": {"HSE06": 2.26, "DD-r²SCAN": 2.35, "HISS": 2.58, "r²SCAN": 1.83}, "barrier_rests_on_an_extended_curve_in": "DD-r²SCAN", "barrier_on_the_curves_eV": {"DD-r²SCAN": "over 2.5", "HISS": "over 2.5"}, "Marcus's_barrier_eV": {"HSE06": 1.79, "DD-r²SCAN": 1.87, "HISS": 2.08, "r²SCAN": 1.18}, "emitted_light_eV": {"HSE06": 1.78, "DD-r²SCAN": 1.85, "HISS": 2.04, "r²SCAN": 1.39}, "its_width_at_0_K_eV": {"HSE06": 0.39, "DD-r²SCAN": 0.39, "HISS": 0.41, "r²SCAN": 0.37}, "absorbed_light_that_frees_the_carrier_eV": {"HSE06": 2.69, "DD-r²SCAN": 2.8, "HISS": 3.07, "r²SCAN": 2.24}, "doubts_on_the_cross_section": "In HSE06 the capture releases over three times its relaxation energy, where one vibration gives far too little, and other routes usually take over. An attractive centre often captures much faster through its hydrogen-like states.", "direct_multiphonon_cross_section_at_300_K_cm²": {"HSE06": "under 1e-24", "DD-r²SCAN": "under 1e-24", "HISS": "under 1e-24", "r²SCAN": 2.7e-22}, "in_HSE06": {"coupling_eV_per_u½Å": 0.008, "coupling_taken_at": "Mg_Si–v_C(0)", "Sommerfeld_factor_at_300_K": 13.0}}, "agreement_between_methods": {"the_level_lies": {"in the gap's upper half": "HSE06, DD-r²SCAN, HISS and r²SCAN"}, "the_lower_barrier_on_the_curves_is": {"the electron's": "HSE06, DD-r²SCAN, HISS and r²SCAN"}, "the_electron's_capture_is": {"inverted": "HSE06, DD-r²SCAN, HISS and r²SCAN"}, "the_hole's_capture_is": {"inverted": "HSE06, DD-r²SCAN, HISS and r²SCAN"}, "range_of_λ_among_the_hybrids_as_percent_of_its_mean": 12}, "atoms_in_HSE06": {"orbital_that_takes_the_carrier": "By Löwdin's projections at x = 0.5 and one k-point, which can make like atoms differ, it has 39% on Si3 (mostly p), 11% on Si2 (mostly p) and 11% on Si1 (mostly p), and 8% on the half of the atoms that is furthest from the defect.", "bonds_and_near_distances_that_change_most_Å_from_0_to_-1": ["Si1–Si2 3.219 → 2.949", "Si2–Mg1 3.100 → 2.972", "Si1–Mg1 3.097 → 2.975", "Si2–C8 1.857 → 1.915", "C7–Si1 1.859 → 1.916", "Si6–C4 1.923 → 1.878", "Si4–C5 1.910 → 1.878", "Si5–C6 1.912 → 1.880", "Si7–C9 1.916 → 1.887"], "shortest_distances_between_a_vacancy's_neighbours_Å": ["Si–Mg 3.10 → 2.97 (3.08 in the perfect crystal)", "Si–Mg 3.10 → 2.97 (3.08 in the perfect crystal)", "Si–Mg 3.08 → 3.00 (3.08 in the perfect crystal)", "Si–Si 3.22 → 2.95 (3.08 in the perfect crystal)", "Si–Si 3.21 → 3.20 (3.08 in the perfect crystal)", "Si–Si 3.22 → 3.20 (3.08 in the perfect crystal)"], "columns": "atom | place at x = 0, in Å from the defect's middle | move to x = 1, in Å | moments at x = 0 and 1, in μB | Bader charges likewise", "nearest_atoms": ["Mg1 | 0.00 0.86 0.28 | 0.00 -0.06 -0.03 | 0.00 0.04 | 1.61 1.62", "Si1 | -1.61 -1.79 0.36 | 0.13 0.01 0.04 | 0.00 0.10 | 2.25 2.09", "Si2 | 1.61 -1.79 0.36 | -0.14 0.01 0.04 | 0.00 0.09 | 2.26 2.10", "Si3 | 0.00 -0.87 -2.27 | 0.00 0.04 -0.01 | 0.00 0.32 | 2.25 2.00", "C1 | 1.69 1.88 -0.35 | -0.01 0.00 -0.01 | 0.00 0.00 | -2.88 -2.88", "C2 | -1.70 1.88 -0.35 | 0.01 0.00 -0.01 | 0.00 0.00 | -2.88 -2.88", "C3 | 0.00 0.90 2.38 | 0.00 -0.01 -0.01 | 0.00 0.01 | -2.88 -2.88", "C4 | 0.00 0.93 -2.77 | 0.00 0.04 -0.07 | 0.00 0.05 | -2.83 -2.86", "C5 | -1.52 -1.73 2.22 | -0.01 -0.02 0.05 | 0.00 0.03 | -2.84 -2.86", "C6 | 1.53 -1.73 2.22 | 0.01 -0.02 0.05 | 0.00 0.03 | -2.84 -2.86", "C7 | -3.06 -0.84 -0.29 | 0.06 -0.01 0.01 | 0.00 0.00 | -2.83 -2.80", "C8 | 3.07 -0.84 -0.29 | -0.06 -0.01 0.01 | 0.00 0.00 | -2.83 -2.80", "C9 | 1.54 -1.75 -2.80 | 0.00 0.00 -0.03 | 0.00 0.03 | -2.85 -2.86", "Si4 | -3.08 -2.63 2.86 | 0.00 0.00 0.01 | 0.00 0.01 | 2.84 2.85", "Si5 | 3.08 -2.63 2.86 | 0.00 0.00 0.01 | 0.00 0.01 | 2.84 2.85", "Si6 | 0.00 0.92 -4.69 | 0.00 0.01 -0.02 | 0.00 0.02 | 2.84 2.86", "Si7 | 1.54 -1.74 -4.71 | 0.00 0.00 0.00 | 0.00 0.02 | 2.85 2.86"]}, "curves_in_HSE06": {"columns": "x | Q in u½Å | the cell's energy in eV above its own minimum, of Mg_Si–v_C(0) | of Mg_Si–v_C(-1). Brackets mark a point that the curve leaves out, as one charge's electrons are changing their state there or before it, and a dash one that wasn't obtained.", "points": ["-2.52 | -3.51 | 2.600 | –", "-1.86 | -2.59 | 1.401 | –", "-1.22 | -1.70 | 0.602 | (1.368)", "-0.60 | -0.83 | 0.142 | 0.828", "0.00 | 0.00 | 0.000 | 0.342", "0.25 | 0.35 | 0.025 | 0.196", "0.50 | 0.70 | 0.098 | 0.089", "0.75 | 1.04 | 0.220 | 0.023", "1.00 | 1.39 | 0.390 | 0.000", "1.62 | 2.26 | 1.013 | 0.149", "2.24 | 3.12 | 1.899 | 0.616", "2.85 | 3.96 | 3.018 | 1.421", "3.44 | 4.80 | (4.428) | 2.634"]}, "host_crystal": {"primitive_cell_Å": ["3.0779 0.0000 0.0000", "-1.5390 2.6655 0.0000", "0.0000 0.0000 10.0772"], "supercell_matrix": [[0, 4, 0], [2, -1, -1], [-5, -2, 0]], "nearest_image_Å": 12.3, "means_over_directions_in_r²SCAN": {"optical_permittivity": 6.64, "static_permittivity": 10.0, "mean_longitudinal_optical_phonon_meV": 121}, "masses_of_one_band_and_valley_in_HSE06": {"electron": {"density_of_states": 0.35, "harmonic_mean": 0.34}, "hole": {"density_of_states": 1.6, "harmonic_mean": 0.68}}}, "run_times": ["HSE06 relaxation and search for lower electronic states in our DFT code, 3 runs (159 atoms): 20 to 22 s each on one H100.", "HSE06 in our DFT code: both charges' relaxations, the points of both curves, and the searches for lower electronic states (159 atoms): 154 s on one H100.", "HSE06 relaxation of the perfect supercell, and band edges in the primitive cell, in our DFT code (160 atoms): 12 s on one H200.", "HSE06 electron–phonon couplings with the band edges in our DFT code (159 atoms): 102 s on one H100.", "DD-r²SCAN in our DFT code: both charges' relaxations, the points of both curves, and the searches for lower electronic states (159 atoms): 182 s on one H100.", "DD-r²SCAN relaxation of the perfect supercell, and band edges in the primitive cell, in our DFT code (160 atoms): 15 s on one H100.", "HISS in our DFT code: both charges' relaxations, the points of both curves, and the searches for lower electronic states (159 atoms): 204 s on one H100.", "HISS relaxation of the perfect supercell, and band edges in the primitive cell, in our DFT code (160 atoms): 33 s on one H200.", "r²SCAN in our DFT code: both charges' relaxations, the points of both curves, and the searches for lower electronic states (159 atoms): 1,079 s on 32 vCPUs (Intel Xeon).", "r²SCAN relaxation of the perfect supercell, and band edges in the primitive cell, in our DFT code (160 atoms): 17 s on 32 vCPUs (AMD EPYC)."]}